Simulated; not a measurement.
{"formula": "ZrCu", "space_group": "Pm-3m", "property": "magnetic ground state among collinear orders", "method": {"name": "r²SCAN", "program": "dft", "known_error": "On metals with no moment on V to Ni or in an f shell in our tests, it told rightly whether a magnet has a net moment or is an antiferromagnet in 4 of 7, gave moments to 7 of 18 that have no magnetic order, and made weak magnets' moments several times too large. Its competing phases and elements may have used one too. Put on one zero, their energies agreed within 0.13 meV per atom in nine of ten, but about one magnetic run in fifty ended in another state."}, "notes": ["The moments are spins alone, and a site's is that within a sphere whose radius is about 0.4 of its atom's shortest bond.", "A real form can lie above another if it is made at high pressure or temperature. DFT can also misrank two forms, as r²SCAN puts rutile above anatase, and hcp Co above bcc.", "r²SCAN can give a metal moments that are too large, or that the real one lacks, and can choose the wrong order."], "caution": "Some of these results are doubtful; see the notes after them.", "structure": {"cell": {"a": 3.262}, "sites": [["Zr", "1a", 0, 0, 0], ["Cu", "1b", 0.5, 0.5, 0.5]], "relaxed_in": "r²SCAN", "starting_structure": "a calculated one from the Materials Project"}, "values": {"magnetic_order": "ferromagnetic", "kind_of_order_is_decided_in_this_method": true, "net_moment_μB_per_formula_unit": 0.78, "magnetisation_T": 0.26, "site_moments_μB": {"Zr": 0.41, "Cu": 0.1}, "spin_polarisation_at_fermi_level_percent": -3, "list_of_orders": [{"order": "parallel spins", "energy_meV_per_magnetic_atom": 0}, {"order": "spins opposed in 1/6 of the Zr–Zr pairs at 3.26 Å", "energy_meV_per_magnetic_atom": 13.9}, {"order": "spins opposed in 1/3 of the Zr–Zr pairs at 3.26 Å (0.2 μB on Zr)", "energy_meV_per_magnetic_atom": 41}, {"order": "no moments", "energy_meV_per_magnetic_atom": 55}]}, "ground_state": {"method": "r²SCAN", "program": "dft", "energy_above_hull_meV_per_atom": 46}, "notes_on_the_results": {"notes": ["By their coarse meshes of k-points, the list's energies can be several meV off.", "The polarisation is averaged over about 0.1 eV, and is negative since it favours the minority spin.", "Another structure of this formula, one from the Materials Project in space group Cm, lies 25 meV per atom below the crystal.", "This is the lowest state found from six collinear starts. The list's distances and energies, per Zr, are from rougher runs with fewer k-points, on the structure relaxed from parallel spins. With the two compared states relaxed and with the full k-points, the best other state lies 13.2 meV per Zr higher. The best other state turns over less often than the simplest orders do, as with two layers up and two down. Against parallel spins, one of the simplest lies at +39 meV per Zr with the full k-points, and any that had only a rougher run may lie lower."]}}